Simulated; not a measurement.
{"formula": "Hf4AgIn3", "space_group": "I4/mmm", "property": "relaxed structure and formation energy", "method": {"name": "r²SCAN", "program": "dft", "known_error": "On alloys and other crystals with few anions or none in our tests, it missed measured formation enthalpies by 0.05 eV per atom and volumes by 1.5% on average. Its competing phases and elements may have used any of our builds. Put on one zero, their energies agreed within 0.13 meV per atom in nine of ten, but about one magnetic run in fifty ended in another state."}, "notes": ["A learned potential took the relaxation's first steps, and DFT finished it. No distortion of lower symmetry was looked for, except any that an order of spins or orbitals brings, so the crystal may be unstable against one.", "The values with spin–orbit coupling rest on a further run, with no atom moved. All the others leave it out.", "The hull is built from a list of measured and predicted phases of these elements, in the same method. Most of those were relaxed by a learned potential and then loosely by DFT, which in a few left the potential's cell as it was.", "In our tests the cohesive energies of 22 transition metals missed by 0.4 eV per atom on average, and a compound carries its elements' errors in proportion.", "The states at the Fermi level are averaged over about 0.1 eV.", "A label such as In1 counts that element's sites, in the structure's order.", "The formation energy is relative to hcp Hf, fcc Ag and tetragonal In.", "Our list of phases has no other structure of this formula, so none was compared."], "values": {"formation_energy_eV_per_atom": -0.177, "energy_above_hull_meV_per_atom": 44, "cohesive_energy_eV_per_atom": 4.62, "band_gap_eV": 0.0, "states_at_fermi_level_per_eV_per_atom": 0.67, "unenhanced_sommerfeld_coefficient_mJ_per_K2_per_mol_of_atoms": 1.58, "density_g_per_cm3": 11.64, "volume_Å3_per_atom": 20.8, "magnetic_order": "none", "formation_energy_with_spin_orbit_eV_per_atom": -0.178, "band_gap_with_spin_orbit_eV": 0.0, "states_at_fermi_level_with_spin_orbit_per_eV_per_atom": 0.67, "dimensions_of_bonding": 3, "is_polar": false, "nearest_neighbours_Å": {"Hf–Ag": 3.06, "Hf–In": 3.06, "In–In": 3.09}, "neighbours": {"Hf": "2 Ag at 3.06 Å, 6 In (2 at 3.06, 2 at 3.11 and 2 at 3.12 Å) and 4 Hf at 3.09 Å [cuboctahedron]", "Ag": "8 Hf at 3.06 Å and 4 In at 3.09 Å [cuboctahedron]", "In1": "8 Hf at 3.06 Å and 4 Ag at 3.09 Å [cuboctahedron]", "In2": "4 In at 3.09 Å and 8 Hf (4 at 3.11 and 4 at 3.12 Å) [cuboctahedron]"}, "lowest_mixture_of_other_formulas": [{"formula": "HfIn", "space_group": "P4/mmm", "share_of_atoms": 0.75, "formation_energy_eV_per_atom": -0.257, "structure_is_by_analogy": true}, {"formula": "HfAg", "space_group": "P4/nmm", "share_of_atoms": 0.25, "formation_energy_eV_per_atom": -0.11, "structure_is_from": "the Materials Project"}], "energy_above_that_mixture_meV_per_atom": 44}, "structure": {"cell": {"a": 4.365, "c": 17.468}, "sites": [["Hf", "8g", 0, 0.5, 0.1228], ["Ag", "2a", 0, 0, 0], ["In", "2b", 0, 0, 0.5], ["In", "4e", 0, 0, 0.2501]], "relaxed_in": "r²SCAN", "before_relaxation": {"source": "a calculated one from the Alexandria database", "space_group": "I4/mmm", "cell": {"a": 4.392, "c": 17.521}, "sites": [["Hf", "8g", 0, 0.5, 0.1229], ["Ag", "2a", 0, 0, 0], ["In", "2b", 0, 0, 0.5], ["In", "4e", 0, 0, 0.2502]]}}, "notes_on_the_results": {"notes": ["No lower state came from starting with parallel or opposed spins. The first, coarse run had moments, which died in the relaxation."]}, "run_times": {"relaxation_and_ground_state": ["The learned potential PET-MAD, first guess at the structure, which DFT may not use (8 atoms): 9 s on 4 vCPUs (AMD EPYC).", "r²SCAN single point, 11 runs: from 8 s (8 atoms, 200 k-points, light settings) to 36 s (8 atoms, 243 k-points, spin-polarised, light settings) on 4 vCPUs (Intel Xeon), summing to 3.7 min.", "r²SCAN single point (16 atoms, 100 k-points, spin-polarised, light settings): 16 s on 16 vCPUs (AMD EPYC).", "r²SCAN relaxation, 3 runs (8 atoms): from 14 s to 18 s (both of those: 243 k-points, spin-polarised, 5 steps) on 16 vCPUs (Intel Xeon), summing to 47 s.", "r²SCAN single point with band energies (8 atoms, 243 k-points, bands at 157 k-points): 12 s on 16 vCPUs (Intel Xeon).", "r²SCAN single point with density of states (8 atoms, 147 k-points, 1,176-point k-mesh for the density of states): 32 s on 4 vCPUs (Intel Xeon).", "r²SCAN+SOC single point with density of states (8 atoms, 147 k-points, 1,176-point k-mesh for the density of states): 12 s on 16 vCPUs (AMD EPYC).", "Together these used 41 vCPU-minutes."]}}